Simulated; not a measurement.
{"formula": "LiMn(CO3)(SO4)", "space_group": "P2_1", "property": "effective masses", "method": {"name": "r²SCAN+U without spin–orbit coupling or phonons, as the bare bands' conductivity masses, averaged over each edge's carriers at 300 K", "program": "The DFT code and BoltzTraP2 26.3.1"}, "notes": ["A carrier's mass is the harmonic mean over directions.", "The distance to the next band is the least at one k-point, among the states within 0.1 eV of the edge.", "The masses are averaged over magnetic domains.", "The moments are held in their order, which a real crystal may have lost at 300 K. Another order, even of nearly the same energy, can halve or double a heavy mass.", "Values are capped at 50 mₑ. A heavier mass is only rough, and the interpolation's noise can make it far too light.", "These masses can depend strongly on the U, and with the same U two codes differed by a quarter in one of our tests. Real carriers in such a crystal may hop as small polarons, which are left out.", "The remaining notes are on the crystal's structure and ground state.", "In our tests on oxides, the gap in r²SCAN with a U missed measured ones by 0.5 eV on average, and was about as often too wide as too narrow.", "r²SCAN+U can choose the wrong magnetic order, or give one to a crystal that really has none."], "caution": "Some of these results are doubtful; see the notes after them.", "structure": {"cell": {"a": 4.99, "b": 6.721, "c": 8.513, "beta": 94.2}, "sites": [["Li", "2a", 0.2038, 0, 0.3166], ["Mn", "2a", 0.2306, 0.2737, 0.8436], ["C", "2a", 0.295, 0.2675, 0.5715], ["S", "2a", 0.2531, 0.777, 0.9145], ["O", "2a", 0.0592, 0.2802, 0.6317], ["O", "2a", 0.1243, 0.7878, 0.0667], ["O", "2a", 0.1586, 0.6014, 0.8247], ["O", "2a", 0.2022, 0.9559, 0.8216], ["O", "2a", 0.3295, 0.2253, 0.4352], ["O", "2a", 0.4507, 0.2551, 0.0428], ["O", "2a", 0.488, 0.2965, 0.6838]], "relaxed_in": "r²SCAN+U (U = 1.7 eV on Mn)", "starting_structure": "a calculated one from the Materials Project"}, "values": {"electron_mass_mₑ": "over 50", "electron_masses_by_direction_mₑ": {"along a": "over 50", "normal to the ab plane": "over 50", "along b": "over 50"}, "electron_density_of_states_mass_mₑ": 24, "effective_density_of_conduction_states_at_300_K_per_cm3": 3e+21, "distance_to_the_next_conduction_band_of_its_spin_eV": 0.01, "hole_mass_mₑ": 5.8, "hole_masses_by_direction_mₑ": {"along b": 2.2, "along a": 17, "normal to the ab plane": "over 50"}, "hole_density_of_states_mass_mₑ": 8.0, "effective_density_of_valence_states_at_300_K_per_cm3": 5.6e+20, "distance_to_the_next_valence_band_of_its_spin_eV": 0.04}, "ground_state": {"method": "r²SCAN+U", "program": "dft", "energy_above_hull_meV_per_atom": 63, "magnetic_order": "antiferromagnetic"}, "notes_on_the_results": {"notes": ["Electrons: 53 mₑ along a, 340 normal to the ab plane and 530 along b, with a harmonic mean of 130. Their density-of-states mass, with all bands and valleys, is 24.4 mₑ. At the edge's own wavevector, the next band of its spin lies 0.03 eV higher. Among the states within 0.1 eV of the edge, that vertical distance falls to about 0.01 eV.", "Holes: 2.18 mₑ along b, 16.7 along a and 570 normal to the ab plane, with a harmonic mean of 5.76. Their density-of-states mass, with all bands and valleys, is 7.95 mₑ. At the edge's own wavevector, the next band of its spin lies 0.10 eV lower. Among the states within 0.1 eV of the edge, that vertical distance falls to about 0.04 eV.", "The gap of these bands, 1.93 eV, is well under HSE06's, 3.43, but HSE06 can overstate the gaps of such compounds, so either may be the nearer.", "The magnetic cell is twice as large as the crystal's primitive cell. That folds the bands, so the next band can be the same one, brought from another wavevector."], "on_the_method": {"known_error": "We have no test on magnets or on bands as narrow as its electrons' and holes', whose masses depend strongly on the functional and the U, and whose real carriers often hop as small polarons."}}, "run_times": {"this_property": ["r²SCAN+U single point with band energies, 6 runs (44 atoms, 72 k-points, spin-polarised): from 58 s (bands at 52 k-points) to 12 min (bands at 320 k-points) on 16 vCPUs, summing to 35 min.", "BoltzTraP2, band interpolation and Boltzmann transport (44 atoms, 8 bands, 428 irreducible k-points): 5 s on 4 vCPUs (Intel Xeon).", "Together these used 9.3 vCPU-hours."]}}